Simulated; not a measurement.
{"formula": "MgAg8Ga6", "space_group": "R-3", "property": "orbital make-up of the electronic states", "method": {"name": "r²SCAN, with Löwdin's projections of the states", "program": "our DFT code", "known_error": "In our tests on 61 crystals, our DFT code and VASP agreed within 0.05 eV on a centre and 1 point on a share nine times in ten, but another choice of orbitals often changes a share by 10 to 60% of itself, and typically moves a centre by 0.1 eV, or by 0.3 for an early metal's d and 0.7 for a metal's p."}, "notes": ["Our DFT code projects the states on free atoms' orbitals, made orthogonal by Löwdin's method, and our own script averages over energy, so counts and shares are approximate.", "A shell's centre is the mean energy of the middle 80% of its filled states, over all its element's atoms, and its marks are the means around their 10% and 90% points. Its count includes its share of the bonds, so a formally empty shell has one too.", "Energies are from the Fermi level, and states are counted down to −12 eV, or −17 for Ga 4s and Ga 4p. A shell may have gaps between its marks, so its centre is a mean and needn't be a level. Weight in a distant band can pull a mark far out, and the centre too.", "Densities of states are of both spins, and are converged to about 5%, except beside narrow peaks and in dips. Those at the Fermi level are averaged over about 0.1 eV, so beside a steep edge they take in its tail.", "The rest of the states lies in shells that aren't named, such as most elements' outer s, or in no orbital, as between the atoms. Most metals' empty p shells aren't projected on, so their neighbours' counts and shares take in part of that weight."], "structure": {"cell": {"a": 8.11, "c": 14.509}, "sites": [["Mg", "3a", 0, 0, 0], ["Ag", "6c", 0, 0, 0.2056], ["Ag", "18f", 0.0122, 0.3229, 0.1299], ["Ga", "18f", 0.005, 0.2016, 0.6347]], "relaxed_in": "r²SCAN", "starting_structure": "a calculated one from the Alexandria database"}, "values": {"filled_shells": {"Ag 4d": {"electrons_per_atom": 9.8, "centre_eV": -5.22, "lower_mark_eV": -6.3, "upper_mark_eV": -3.9}, "Ga 4s": {"electrons_per_atom": 1.3, "centre_eV": -6.03, "lower_mark_eV": -9.6, "upper_mark_eV": -1.3}, "Ga 4p": {"electrons_per_atom": 2.3, "centre_eV": -3.55, "lower_mark_eV": -7.8, "upper_mark_eV": -0.5}}, "states_at_the_fermi_level_per_eV_per_atom": 0.31, "mean_states_per_eV_per_atom_in_ranges_from_the_fermi_level": {"−1.5 to 0 eV": 0.32, "−0.3 to 0 eV": 0.34, "0 to 0.3 eV": 0.33, "0 to 1.5 eV": 0.3}, "shares_at_the_fermi_level_percent": {"Ga 4p": 51, "Ga 4s": 11, "Ag 4d": 8, "the rest": 29}, "states_at_the_fermi_level_per_eV_per_atom_of_its_element": {"Ag 4d": 0.05, "Ga 4s": 0.09, "Ga 4p": 0.4}}, "ground_state": {"method": "r²SCAN", "program": "our DFT code", "energy_above_hull_meV_per_atom": 94, "magnetic_order": "none"}, "notes_on_the_results": {"notes": ["Within 1.5 eV of the Fermi level the density of states, per eV and atom and averaged over about 0.1 eV, is highest (0.36) at −0.30 eV. Within 1.5 eV of the Fermi level it is lowest (0.27) at +1.10 eV."]}, "run_times": {"this_property": ["Our DFT code, r²SCAN single point with density of states (15 atoms, 6×6×6 k-mesh, 11×11×11 k-mesh for the density of states): 68 s on 16 vCPUs (Intel Xeon)."]}}